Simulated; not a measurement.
{"formula": "Mg4V2O9", "space_group": "P-3c1", "property": "spin–orbit splittings at the band edges", "method": {"name": "r²SCAN with spin–orbit coupling", "program": "dft", "known_error": "In our tests on 11 semiconductors with no atom heavier than tellurium, r²SCAN's split-off energies were typically 5% under the measured ones (in Carrier and Wei, arXiv:cond-mat/0403409), while its gaps are usually too narrow, and its spin splittings have had only one test against measurement (Sakano et al., arXiv:1205.3005)."}, "notes": ["The bands, and so the gap, were made self-consistent with spin–orbit coupling, with no atom moved.", "The crystal has an inversion, which with time reversal keeps every level twofold, so no band's spins are split.", "The remaining notes are on the crystal's structure and ground state.", "In our tests on thirteen oxides of pentavalent V, the gap in r²SCAN was from 13% narrower than the measured one to 30% wider, and more often wider."], "structure": {"cell": {"a": 5.027, "c": 13.582}, "sites": [["Mg", "4d", "1/3", "2/3", 0.0201], ["Mg", "4d", "1/3", "2/3", 0.3073], ["V", "4c", 0, 0, 0.1448], ["O", "6f", 0.2824, 0, 0.25], ["O", "12g", 0.0303, 0.3304, 0.9133]], "relaxed_in": "r²SCAN", "starting_structure": "a calculated one from the Alexandria database"}, "values": {"r²SCAN_gap_without_the_coupling_eV": 2.33, "r²SCAN_gap_with_the_coupling_eV": 2.31, "valence_top_at": "Γ", "conduction_bottom_at": "K", "valence_spin_splitting_meV": 0, "valence_spin_splitting_coefficient_α_eV_Å": 0, "conduction_spin_splitting_meV": 0, "conduction_spin_splitting_coefficient_α_eV_Å": 0}, "ground_state": {"method": "r²SCAN", "program": "dft", "energy_above_hull_meV_per_atom": 70, "magnetic_order": "none"}, "notes_on_the_results": {"notes": ["Without the coupling, neither edge is a threefold level that lies clear of the other bands, so no split-off energy is given."]}, "run_times": {"this_property": ["r²SCAN+SOC single point with band energies (30 atoms, 36 k-points, with a search for the band edges over many further k-points): 18 s on 16 vCPUs (AMD EPYC)."]}}